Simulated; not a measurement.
{"series": "The Hf–Pd system: Hall coefficients", "what_changes": "the structure, and the share of Pd where the formulas differ", "about": "These values are gathered from the members' own records, and the series may have further members that aren't given here. A pair of members is compared in the methods that have both. The methods disagree on it if two put it in opposite orders, each by more than any stated margin, and it's otherwise too close to tell if one is within that margin. Signs are counted likewise. A percentage is null where the mean size is within the margin. Agreement between methods doesn't show that they're right.", "quantities": [{"quantity": "the mean weak-field Hall coefficient at 295 K, for equal mean free paths, in 1e-10 m³/C", "methods_and_checks": ["Plane-wave PAW DFT, on perfect crystals at zero pressure, some of which may really be disordered, or stable only at another pressure or temperature. The main method is r²SCAN. Every method takes the main one's 0 K lattice. The transport is semiclassical, and the scattering isn't calculated: all states are assumed to have equal paths. The mean is a third of the Hall tensor's trace, and is negative for electrons. Our Hall coefficients missed their lab check, which was fixed beforehand for equal paths. In 15 nonmagnetic compounds at room temperature, two of them silicides and none an aluminide, the main method's differed from the measured ones by a median 59%, with one sign wrong, and 5 of 14 elements' signs were wrong too. For equal times the compounds' differed by 57%, with no sign wrong. With the phonons' own scattering they differed by 39%, with no sign wrong, in the 14 that gave a value. Most of the measurements are of films or were read off figures, and three doubtful ones were left out. Other studies of three of our worst misses, which we looked for only afterwards, differ from those used by up to tenfold and lie nearer to ours, so these figures may overstate our errors up to twofold."], "members": [{"member": "Hf2Pd (Fd-3m)", "note": "It has a gap, or nearly one, in HSE06, so it may be no metal. A hybrid's coarse mesh can open a false gap. There's no value in HSE06.", "r²SCAN": 5.34, "PBEsol": 5.31, "LAK": 8.98, "r²SCAN with spin–orbit coupling": 5.62}, {"member": "Hf2Pd (I4/mmm)", "note": "In HSE06 the program warned of a possible lower state, with a gap or unpaired spins, though true metals can get that warning too. None was searched for.", "r²SCAN": 1.36, "PBEsol": 1.3, "LAK": 1.4, "HSE06": 1.46, "r²SCAN with spin–orbit coupling": 1.29}, {"member": "HfPd3 (P6_3/mmc)", "note": "For a field along at least one axis, the Hall coefficient's sign depends on the scattering. In r²SCAN its bands' parts of the mean Hall coefficient for equal paths nearly cancel, so unequal scattering could change even its sign.", "r²SCAN": 3.62, "PBEsol": 4.15, "LAK": 3.8, "HSE06": 3.22, "r²SCAN with spin–orbit coupling": 3.11}], "agreement": {"margin": 0.05, "all methods": {"on_each_member's_sign": {"agree": 3, "disagree": 0}, "on_each_pair's_order": {"agree": 3, "disagree": 0}}, "PBEsol against r²SCAN": {"on_each_member's_sign": {"agree": 3, "disagree": 0}, "on_each_pair's_order": {"agree": 3, "disagree": 0}, "mean_difference": 0.147, "mean_absolute_difference_as_percent_of_the_mean_size": 6.0, "mean_absolute_difference_in_changes_between_members_as_percent_of_their_mean_size": 14.8}, "LAK against r²SCAN": {"on_each_member's_sign": {"agree": 3, "disagree": 0}, "on_each_pair's_order": {"agree": 3, "disagree": 0}, "mean_difference": 1.29, "mean_absolute_difference_as_percent_of_the_mean_size": 37.4, "mean_absolute_difference_in_changes_between_members_as_percent_of_their_mean_size": 90.5}, "r²SCAN with spin–orbit coupling against r²SCAN": {"on_each_member's_sign": {"agree": 3, "disagree": 0}, "on_each_pair's_order": {"agree": 3, "disagree": 0}, "mean_difference": -0.1, "mean_absolute_difference_as_percent_of_the_mean_size": 8.3, "mean_absolute_difference_in_changes_between_members_as_percent_of_their_mean_size": 19.8}, "HSE06 against r²SCAN": {"on_each_member's_sign": {"agree": 2, "disagree": 0}, "on_each_pair's_order": {"agree": 1, "disagree": 0}, "mean_difference": -0.15, "mean_absolute_difference_as_percent_of_the_mean_size": 10.0, "mean_absolute_difference_in_changes_between_members_as_percent_of_their_mean_size": 22.1}}}, {"quantity": "the mean weak-field Hall coefficient at 295 K, for equal relaxation times, in 1e-10 m³/C", "methods_and_checks": ["Plane-wave PAW DFT, on perfect crystals at zero pressure, some of which may really be disordered, or stable only at another pressure or temperature. The main method is r²SCAN. Every method takes the main one's 0 K lattice. The transport is semiclassical, and the scattering isn't calculated: all states are assumed to have equal times. The mean is a third of the Hall tensor's trace, and is negative for electrons. Our Hall coefficients missed their lab check, which was fixed beforehand for equal paths. In 15 nonmagnetic compounds at room temperature, two of them silicides and none an aluminide, the main method's differed from the measured ones by a median 59%, with one sign wrong, and 5 of 14 elements' signs were wrong too. For equal times the compounds' differed by 57%, with no sign wrong. With the phonons' own scattering they differed by 39%, with no sign wrong, in the 14 that gave a value. Most of the measurements are of films or were read off figures, and three doubtful ones were left out. Other studies of three of our worst misses, which we looked for only afterwards, differ from those used by up to tenfold and lie nearer to ours, so these figures may overstate our errors up to twofold."], "members": [{"member": "Hf2Pd (Fd-3m)", "note": "It has a gap, or nearly one, in HSE06, so it may be no metal. A hybrid's coarse mesh can open a false gap. There's no value in HSE06.", "r²SCAN": 7.76, "PBEsol": 5.51, "LAK": 17.3, "r²SCAN with spin–orbit coupling": 8.6}, {"member": "Hf2Pd (I4/mmm)", "note": "In HSE06 the program warned of a possible lower state, with a gap or unpaired spins, though true metals can get that warning too. None was searched for.", "r²SCAN": 0.87, "PBEsol": 0.732, "LAK": 1.04, "HSE06": 0.981, "r²SCAN with spin–orbit coupling": 0.591}, {"member": "HfPd3 (P6_3/mmc)", "note": "For a field along at least one axis, the Hall coefficient's sign depends on the scattering. In r²SCAN its bands' parts of the mean Hall coefficient for equal paths nearly cancel, so unequal scattering could change even its sign.", "r²SCAN": 15.3, "PBEsol": 18.8, "LAK": 13.2, "HSE06": 12.8, "r²SCAN with spin–orbit coupling": 15.0}], "agreement": {"margin": 0.05, "all methods": {"on_each_member's_sign": {"agree": 3, "disagree": 0}, "on_each_pair's_order": {"agree": 2, "disagree": 1}}, "PBEsol against r²SCAN": {"on_each_member's_sign": {"agree": 3, "disagree": 0}, "on_each_pair's_order": {"agree": 3, "disagree": 0}, "mean_difference": 0.371, "mean_absolute_difference_as_percent_of_the_mean_size": 24.6, "mean_absolute_difference_in_changes_between_members_as_percent_of_their_mean_size": 39.8}, "LAK against r²SCAN": {"on_each_member's_sign": {"agree": 3, "disagree": 0}, "on_each_pair's_order": {"agree": 2, "disagree": 1}, "mean_difference": 2.54, "mean_absolute_difference_as_percent_of_the_mean_size": 49.4, "mean_absolute_difference_in_changes_between_members_as_percent_of_their_mean_size": 80.7}, "r²SCAN with spin–orbit coupling against r²SCAN": {"on_each_member's_sign": {"agree": 3, "disagree": 0}, "on_each_pair's_order": {"agree": 3, "disagree": 0}, "mean_difference": 0.087, "mean_absolute_difference_as_percent_of_the_mean_size": 5.9, "mean_absolute_difference_in_changes_between_members_as_percent_of_their_mean_size": 7.9}, "HSE06 against r²SCAN": {"on_each_member's_sign": {"agree": 2, "disagree": 0}, "on_each_pair's_order": {"agree": 1, "disagree": 0}, "mean_difference": -1.19, "mean_absolute_difference_as_percent_of_the_mean_size": 16.1, "mean_absolute_difference_in_changes_between_members_as_percent_of_their_mean_size": 18.1}}}, {"quantity": "the transverse magnetoresistance at 295 K, in 10 T and for a path of 10 nm, in %", "methods_and_checks": ["Plane-wave PAW DFT, on perfect crystals at zero pressure, some of which may really be disordered, or stable only at another pressure or temperature. The main method is r²SCAN. Every method takes the main one's 0 K lattice. The transport is semiclassical, and the scattering isn't calculated: all states are assumed to have equal paths. It's a mean over three axes at right angles, and has no lab check."], "members": [{"member": "Hf2Pd (Fd-3m)", "note": "It has a gap, or nearly one, in HSE06, so it may be no metal. A hybrid's coarse mesh can open a false gap. There's no value in HSE06.", "r²SCAN": 2.6, "PBEsol": 2.6, "LAK": 3.5, "r²SCAN with spin–orbit coupling": 1.4}, {"member": "Hf2Pd (I4/mmm)", "note": "In HSE06 the program warned of a possible lower state, with a gap or unpaired spins, though true metals can get that warning too. None was searched for.", "r²SCAN": 0.56, "PBEsol": 0.6, "LAK": 0.59, "HSE06": 0.54, "r²SCAN with spin–orbit coupling": 0.5}, {"member": "HfPd3 (P6_3/mmc)", "r²SCAN": 0.81, "PBEsol": 0.82, "LAK": 0.82, "HSE06": 0.79, "r²SCAN with spin–orbit coupling": 0.81}], "agreement": {"margin": 0.01, "all methods": {"on_each_member's_sign": {"agree": 3, "disagree": 0}, "on_each_pair's_order": {"agree": 3, "disagree": 0}}, "PBEsol against r²SCAN": {"on_each_member's_sign": {"agree": 3, "disagree": 0}, "on_each_pair's_order": {"agree": 3, "disagree": 0}, "mean_difference": 0.0167, "mean_absolute_difference_as_percent_of_the_mean_size": 1.3, "mean_absolute_difference_in_changes_between_members_as_percent_of_their_mean_size": 2.0}, "LAK against r²SCAN": {"on_each_member's_sign": {"agree": 3, "disagree": 0}, "on_each_pair's_order": {"agree": 3, "disagree": 0}, "mean_difference": 0.313, "mean_absolute_difference_as_percent_of_the_mean_size": 23.7, "mean_absolute_difference_in_changes_between_members_as_percent_of_their_mean_size": 43.6}, "r²SCAN with spin–orbit coupling against r²SCAN": {"on_each_member's_sign": {"agree": 3, "disagree": 0}, "on_each_pair's_order": {"agree": 3, "disagree": 0}, "mean_difference": -0.42, "mean_absolute_difference_as_percent_of_the_mean_size": 31.7, "mean_absolute_difference_in_changes_between_members_as_percent_of_their_mean_size": 58.8}, "HSE06 against r²SCAN": {"on_each_member's_sign": {"agree": 2, "disagree": 0}, "on_each_pair's_order": {"agree": 1, "disagree": 0}, "mean_difference": -0.02, "mean_absolute_difference_as_percent_of_the_mean_size": 2.9, "mean_absolute_difference_in_changes_between_members_as_percent_of_their_mean_size": 0.0}}}]}